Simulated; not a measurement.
{"formula": "LaCuMgS3", "space_group": "P2_1/m", "property": "surface energy and band edges", "of": {"face": "(1 0 1)", "termination": "S, with Mg at 0.75 Å beneath it as cut"}, "method": {"name": "r²SCAN on a slab, with HSE06 for the band edges that are marked so", "program": "dft", "known_error": "In our tests on ten faces, ionisation energies were on average 0.4 eV off in HSE06 and 0.8 in r²SCAN, and up to 1.1 and 1.7 too low (MgO), and seven faces' affinities 0.3 and 0.4 eV off on average, and up to 0.9 and 1.2; the surface energy is untested."}, "notes": ["The band edges are the crystal's own, and leave out the face's states in the gap.", "The cut breaks 12.2 Mg–S (2.65 to 2.69 Å) and 4.1 La–S (3.07 Å) bonds per nm², for the two new faces together.", "The slab is bare and stoichiometric. A learned potential (PET-OMat) chose its cut and starting positions, from which r²SCAN relaxed it, with its middle held. A reconstruction may have been missed.", "The remaining notes are on the crystal's structure and ground state.", "r²SCAN puts Cu's and Ag's filled d levels too high, so such a compound's gap is typically 0.6 to 1.1 eV too narrow, and can close."], "values": {"surface_energy_J_per_m2": 0.8, "ionisation_energy_eV": 5.2, "electron_affinity_eV": 4.1, "ionisation_energy_hse06_eV": 5.79, "electron_affinity_hse06_eV": 4.04, "gap_at_face_eV": 0.66, "filled_surface_states_above_valence_top_eV": 0.45, "tensile_surface_stress_averaged_over_directions_N_per_m": -0.4, "outer_atoms_move_out_from_slab_middle_A": {"S": -0.04}}, "structure": {"cell": {"a": 7.75, "b": 3.856, "c": 8.383, "beta": 103.92}, "sites": [["La", "2e", 0.1933, 0.25, 0.2411], ["Cu", "2e", 0.0847, 0.25, 0.585], ["Mg", "2e", 0.662, 0.25, 0.1538], ["S", "2e", 0.1021, 0.25, 0.8639], ["S", "2e", 0.5645, 0.25, 0.8417], ["S", "2e", 0.7679, 0.25, 0.4789]], "relaxed_in": "r²SCAN", "starting_structure": "a calculated one from the Alexandria database", "slab": {"atoms": 60, "thickness_A": 24.8, "surface_cell": {"a": 3.86, "b": 12.71, "gamma": 90.0}}}, "ground_state": {"method": "r²SCAN", "program": "dft", "energy_above_hull_meV_per_atom": 38, "magnetic_order": "none"}, "run_times": {"this_property": ["The learned potential PET-OMat, first guess at the structure, which DFT may not use (12 atoms): 8 s on 4 vCPUs (AMD EPYC).", "The learned potential PET-OMat, screening and relaxations of candidate slabs, 3 runs (at most 128 atoms): from 46 s (1 face) to 4.0 min (13 faces) on 16 vCPUs (AMD EPYC), summing to 5.9 min.", "r²SCAN relaxation in a fixed cell, 6 runs (cell with vacuum): from 11 s (24 atoms, 15 k-points, 4 steps) to 64 s (60 atoms, 12 k-points, 7 steps) on 16 vCPUs (Intel Xeon), summing to 3.5 min.", "r²SCAN single point, 7 runs: from 13 s (12 atoms, 54 k-points) to 36 s (24 atoms, 18 k-points, cell with vacuum) on 4 vCPUs (Intel Xeon), summing to 3.0 min.", "r²SCAN single point, 5 runs (cell with vacuum): from 15 s (36 atoms, 10 k-points) to 59 s (60 atoms, 24 k-points) on 16 vCPUs (Intel Xeon), summing to 2.4 min.", "r²SCAN single point with band energies, 3 runs (cell with vacuum): from 38 s (36 atoms, 18 k-points, bands at 26 k-points) to 1.8 min (60 atoms, 24 k-points, bands at 21 k-points) on 16 vCPUs (Intel Xeon), summing to 3.1 min.", "r²SCAN single point with band energies, 2 runs (12 atoms, bands at 1 k-point): 9 s (36 k-points) and 11 s (72 k-points) on 4 vCPUs (Intel Xeon).", "HSE06 single point with band energies (12 atoms, 72 k-points, bands at 2 k-points): 32 s on 16 vCPUs (Intel Xeon).", "HSE06 single point, 3 runs (cell with vacuum): from 49 s (24 atoms, 8 k-points) to 2.6 min (36 atoms, 10 k-points) on 16 vCPUs (Intel Xeon), summing to 4.5 min.", "Together these used 5.5 vCPU-hours.", "These runs were for 3 cuts of its faces together."]}}